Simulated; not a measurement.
{"material": "amorphous Y₂O₃ on monolayer WS₂", "family": "amorphous insulators on monolayer channels", "design": {"channel": "WS2", "host": "Y", "guest": null, "share": 0.5, "nitrogen": 0}, "what": "one periodic stack of partly crystallised Y₂O₃ and monolayer WS₂, with two interfaces", "formula": "W12Y44H8O70S24", "method": "A stack is periodic, with one perfect trigonal prismatic sheet of 12 formula units between the two faces of a film of the insulator. The film was melted and quenched alone by the learned potential PET-MAD, with every mass set to 25 u, and four hydrogens on each face, which extra anions balance (two H₂O in an oxide). Restraints kept it within 21 Å, the anions apart, and each hydrogen on an anion near its face. That potential, with D3's dispersion, laid the sheet on the film and set the stack's height. Then r²SCAN+rVV10 relaxed its atoms for up to about eight steps at Γ, and r²SCAN at one other k-point lined up the sheet and the film's middle by the potentials at their atoms. The insulator's edges are medians over 6 cells of the glass alone, which PET-MAD quenched and r²SCAN relaxed. They are from PBE0 with 1/ε∞ of exact exchange, in one snapshot of PET-MAD's zero-point and 300 K vibrations. The sheet is cut from the 2H crystal, as r²SCAN+rVV10 relaxes that. Its edges are the free sheet's in HSE06, each moved as spin–orbit coupling moves r²SCAN's. The code is our DFT code, but for the crystal, the spin–orbit shifts and the glass's ε∞, which are VASP's.", "check_against_measurements": {"summary": "This method failed its check, against 20 barriers for holes by photoemission on MoS₂ and WS₂ of one or more layers. A change of insulator was 1.31 eV off (root mean square), where 0.5 was allowed and predicting no change gives 1.28. The values were 1.0 eV off, and the worst, one each of TiO₂ and ZnO, 2.5 eV. Three changes of channel on silica were 0.95 eV off, against 0.57. Six conduction edges by internal photoemission were from 0.4 eV too low to 1.4 eV too high. These figures are from before hydrogen was tethered to the anions in the melt. The channel's gap, which the barrier for electrons subtracts, is unchecked, as are the density, the permittivity and the bonds.", "properties": {}}, "caveats": ["The barriers rest on the dipoles of the film's faces, which the potential and the assumed amount of hydrogen set, and the standard errors leave that out. The potential feels no long-range field, and nothing keeps a film unpolarised. So a stack's barriers are for the film's middle, between faces whose own can differ by 2 eV. An insulator that is grown on a sheet may meet it quite differently, and its screening of the sheet's gap isn't included.", "A stack has a gap if r²SCAN gives it over 0.3 eV at its one k-point. The others are averaged in, and the mean is unsound if they are the majority.", "By our own rule, a cell is partly crystallised if its cations' strongest Bragg peak is over half a perfect crystal's. Glassy ones have 0.15 to 0.4 of it, and some lie between.", "The hybrid's gaps of these glasses can miss those of real films by about 2 eV either way. Silica's is 9.9 eV against a measured 8.9 (Afanas'ev and Stesmans, 2000).", "The quick quench leaves defects in some films, such as molecules of water, or silicon with under four anions."], "caution": "Some of these results are doubtful; see the notes after them.", "against_photoemission": "In this design's mean, the barrier for holes is 1.70 eV below one group's measured value.", "this_stack": {"electron_barrier_ev": 3.112, "hole_barrier_ev": null, "r2scan_gap_at_one_k_point_ev": 1.263}, "mean_of_all_stacks": {"electron_barrier_ev": 3.091, "hole_barrier_ev": null, "percent_with_a_gap": 100.0}, "partly_crystallised": true, "strongest_bragg_peak_of_the_cations": 0.687, "closest_pair_across_without_hydrogen": {"atoms": "S–O", "angstrom": 2.66}, "hydrogens_on_no_anion": 0, "quench_ps": 14.1, "structure_from_learned_potential": {"lattice_angstrom": [[10.97, 0.0, 0.0], [-5.485, 9.5, 0.0], [0.0, 0.0, 24.027]], "sites_fractional": [["W", 0.1533, 0.6359, 0.0579], ["S", 0.8193, 0.3049, 0.9927], ["S", 0.8198, 0.3018, 0.1226], ["W", 0.3184, 0.9683, 0.0582], ["S", 0.9867, 0.6351, 0.9938], ["S", 0.9875, 0.6362, 0.124], ["W", 0.1532, 0.1355, 0.0577], ["S", 0.8196, 0.8008, 0.9926], ["S", 0.8187, 0.8029, 0.1215], ["W", 0.3191, 0.4677, 0.057], ["S", 0.9875, 0.137, 0.9914], ["S", 0.9854, 0.1366, 0.1215], ["W", 0.4843, 0.8006, 0.0556], ["S", 0.1527, 0.4697, 0.992], ["S", 0.1525, 0.4678, 0.1221], ["W", 0.4842, 0.301, 0.0593], ["S", 0.1522, 0.9679, 0.9926], ["S", 0.1523, 0.9695, 0.1234], ["W", 0.6515, 0.6365, 0.0585], ["S", 0.3201, 0.3007, 0.9929], ["S", 0.3188, 0.3032, 0.1234], ["W", 0.8197, 0.9692, 0.0562], ["S", 0.4861, 0.6334, 0.9913], ["S", 0.4836, 0.6356, 0.1216], ["W", 0.6528, 0.1361, 0.0572], ["S", 0.3172, 0.8023, 0.9919], ["S", 0.3209, 0.8022, 0.1222], ["W", 0.821, 0.4698, 0.0593], ["S", 0.4842, 0.1352, 0.9939], ["S", 0.4873, 0.1353, 0.1235], ["W", 0.987, 0.8022, 0.0581], ["S", 0.6527, 0.4687, 0.9965], ["S", 0.6524, 0.4704, 0.124], ["W", 0.9855, 0.3028, 0.0568], ["S", 0.6529, 0.9699, 0.9912], ["S", 0.6505, 0.9652, 0.1195], ["O", 0.1131, 0.7303, 0.4751], ["O", 0.7179, 0.5095, 0.3694], ["Y", 0.4606, 0.8114, 0.6781], ["O", 0.3387, 0.3598, 0.6532], ["O", 0.7746, 0.0998, 0.2285], ["O", 0.2785, 0.7986, 0.734], ["Y", 0.5428, 0.376, 0.5354], ["O", 0.9289, 0.9632, 0.8567], ["O", 0.7898, 0.2388, 0.5754], ["Y", 0.578, 0.769, 0.5425], ["O", 0.3715, 0.6704, 0.355], ["O", 0.8286, 0.2288, 0.8419], ["Y", 0.3986, 0.9006, 0.8047], ["O", 0.9571, 0.8176, 0.7616], ["O", 0.2138, 0.0767, 0.6795], ["Y", 0.419, 0.2176, 0.8344], ["O", 0.2235, 0.309, 0.2569], ["O", 0.9787, 0.0931, 0.3383], ["O", 0.8556, 0.3953, 0.7465], ["O", 0.4911, 0.4294, 0.4528], ["Y", 0.6427, 0.5491, 0.8841], ["Y", 0.1481, 0.2371, 0.7052], ["O", 0.1669, 0.3821, 0.4004], ["O", 0.5313, 0.9477, 0.2841], ["Y", 0.6013, 0.6314, 0.4021], ["O", 0.9595, 0.4472, 0.4234], ["Y", 0.8056, 0.5941, 0.7311], ["O", 0.9615, 0.5526, 0.5775], ["O", 0.8006, 0.7114, 0.4585], ["Y", 0.8589, 0.3973, 0.6486], ["Y", 0.9184, 0.6274, 0.4133], ["O", 0.5234, 0.2532, 0.3083], ["Y", 0.3168, 0.2171, 0.3131], ["O", 0.5959, 0.9221, 0.7578], ["Y", 0.8869, 0.9375, 0.4521], ["Y", 0.6616, 0.5121, 0.281], ["O", 0.1648, 0.5132, 0.5179], ["Y", 0.7197, 0.158, 0.7518], ["Y", 0.9989, 0.1879, 0.2572], ["Y", 0.3204, 0.8287, 0.3173], ["Y", 0.9331, 0.2513, 0.3886], ["O", 0.3227, 0.1691, 0.3996], ["O", 0.4379, 0.8731, 0.5189], ["O", 0.6367, 0.1727, 0.6706], ["Y", 0.2031, 0.7279, 0.5574], ["O", 0.7622, 0.4707, 0.4965], ["Y", 0.5298, 0.5598, 0.6559], ["O", 0.456, 0.4507, 0.3341], ["O", 0.6188, 0.7128, 0.8365], ["O", 0.09, 0.855, 0.5862], ["Y", 0.9092, 0.3972, 0.5115], ["O", 0.2716, 0.9806, 0.8471], ["Y", 0.7795, 0.8725, 0.7712], ["O", 0.9206, 0.1049, 0.754], ["O", 0.8754, 0.1398, 0.4753], ["O", 0.4159, 0.4036, 0.8713], ["O", 0.8273, 0.8835, 0.5411], ["Y", 0.9652, 0.8759, 0.3138], ["O", 0.6799, 0.4842, 0.8039], ["O", 0.2091, 0.9751, 0.2822], ["Y", 0.3479, 0.5306, 0.2855], ["O", 0.6307, 0.5962, 0.5709], ["O", 0.4043, 0.6447, 0.6052], ["O", 0.3677, 0.6952, 0.845], ["O", 0.4373, 0.1901, 0.5957], ["Y", 0.664, 0.8577, 0.2676], ["O", 0.6272, 0.3196, 0.8876], ["O", 0.2185, 0.6424, 0.2454], ["O", 0.8676, 0.6399, 0.8886], ["O", 0.3786, 0.6058, 0.7199], ["O", 0.0278, 0.8719, 0.3977], ["O", 0.0529, 0.6218, 0.816], ["Y", 0.1233, 0.5536, 0.7403], ["O", 0.7389, 0.7913, 0.3385], ["Y", 0.1948, 0.5896, 0.4209], ["O", 0.9977, 0.6266, 0.6862], ["O", 0.0713, 0.4026, 0.6663], ["O", 0.0616, 0.1779, 0.6127], ["Y", 0.4642, 0.2314, 0.6896], ["O", 0.122, 0.0647, 0.4902], ["Y", 0.6791, 0.194, 0.2875], ["O", 0.5506, 0.6411, 0.244], ["Y", 0.9966, 0.1985, 0.835], ["O", 0.3543, 0.2933, 0.7618], ["O", 0.3103, 0.324, 0.5402], ["O", 0.5341, 0.1656, 0.4863], ["Y", 0.2557, 0.2885, 0.4535], ["O", 0.655, 0.4443, 0.6676], ["O", 0.6282, 0.8278, 0.4502], ["Y", 0.0418, 0.8088, 0.842], ["O", 0.9062, 0.9508, 0.2357], ["Y", 0.5401, 0.0668, 0.5815], ["Y", 0.8469, 0.4409, 0.8394], ["O", 0.3691, 0.9193, 0.3984], ["Y", 0.8596, 0.0816, 0.5731], ["O", 0.1515, 0.3802, 0.7881], ["O", 0.512, 0.132, 0.7763], ["O", 0.6938, 0.7127, 0.7089], ["O", 0.6936, 0.1767, 0.3805], ["Y", 0.9797, 0.539, 0.2726], ["Y", 0.2035, 0.104, 0.5834], ["O", 0.0982, 0.6585, 0.3491], ["Y", 0.1455, 0.8533, 0.679], ["O", 0.3397, 0.883, 0.6274], ["Y", 0.2186, 0.9561, 0.4443], ["O", 0.8903, 0.6749, 0.2754], ["Y", 0.5635, 0.9925, 0.4417], ["O", 0.7617, 0.3995, 0.2462], ["Y", 0.8603, 0.6883, 0.5466], ["Y", 0.5704, 0.2966, 0.4053], ["Y", 0.3829, 0.502, 0.7976], ["O", 0.6416, 0.9333, 0.6076], ["Y", 0.2195, 0.4255, 0.5934], ["O", 0.9361, 0.3227, 0.3003], ["H", 0.2072, 0.9704, 0.242], ["H", 0.9089, 0.908, 0.2011], ["H", 0.2449, 0.6707, 0.2071], ["H", 0.7381, 0.0844, 0.1913], ["H", 0.6259, 0.2642, 0.9188], ["H", 0.3026, 0.6602, 0.8756], ["H", 0.879, 0.9287, 0.8914], ["H", 0.551, 0.7386, 0.8504]]}, "structure_after_r2scan": {"lattice_angstrom": [[10.97, 0.0, 0.0], [-5.485, 9.5, 0.0], [0.0, 0.0, 24.027]], "sites_fractional": [["W", 0.1258, 0.6082, 0.0574], ["S", 0.7934, 0.2774, 0.992], ["S", 0.7932, 0.2763, 0.1225], ["W", 0.2929, 0.9419, 0.0566], ["S", 0.9601, 0.6081, 0.9924], ["S", 0.961, 0.6087, 0.1241], ["W", 0.1269, 0.1087, 0.0566], ["S", 0.7935, 0.7751, 0.9921], ["S", 0.7924, 0.7752, 0.1224], ["W", 0.293, 0.4406, 0.056], ["S", 0.96, 0.1097, 0.9913], ["S", 0.9612, 0.1105, 0.1215], ["W", 0.4587, 0.7735, 0.0558], ["S", 0.1259, 0.4422, 0.9911], ["S", 0.1268, 0.4408, 0.1222], ["W", 0.4583, 0.2747, 0.0574], ["S", 0.1249, 0.94, 0.9913], ["S", 0.1271, 0.9423, 0.1224], ["W", 0.6248, 0.6093, 0.058], ["S", 0.293, 0.2737, 0.9908], ["S", 0.2924, 0.275, 0.1224], ["W", 0.7932, 0.9423, 0.0568], ["S", 0.4596, 0.6074, 0.9905], ["S", 0.4563, 0.6071, 0.1219], ["W", 0.6264, 0.1095, 0.0568], ["S", 0.2913, 0.7745, 0.991], ["S", 0.2943, 0.776, 0.1214], ["W", 0.7947, 0.4437, 0.0583], ["S", 0.4591, 0.1089, 0.9916], ["S", 0.4594, 0.1083, 0.1225], ["W", 0.9597, 0.7737, 0.0575], ["S", 0.6269, 0.4431, 0.9944], ["S", 0.6254, 0.4425, 0.1235], ["W", 0.9593, 0.276, 0.0567], ["S", 0.6267, 0.9425, 0.991], ["S", 0.6239, 0.9389, 0.1209], ["O", 0.1263, 0.7392, 0.4742], ["O", 0.7337, 0.5169, 0.3686], ["Y", 0.473, 0.8215, 0.6779], ["O", 0.3471, 0.368, 0.6532], ["O", 0.7814, 0.1045, 0.2263], ["O", 0.2885, 0.807, 0.7326], ["Y", 0.555, 0.3871, 0.5356], ["O", 0.9384, 0.9778, 0.8587], ["O", 0.8014, 0.2507, 0.577], ["Y", 0.5911, 0.7802, 0.5426], ["O", 0.3791, 0.6802, 0.356], ["O", 0.837, 0.2421, 0.8438], ["Y", 0.4035, 0.9077, 0.804], ["O", 0.9548, 0.8242, 0.7667], ["O", 0.2217, 0.0852, 0.679], ["Y", 0.4209, 0.2221, 0.8341], ["O", 0.2254, 0.3098, 0.2594], ["O", 0.9689, 0.0873, 0.3401], ["O", 0.864, 0.4076, 0.7473], ["O", 0.5042, 0.4375, 0.4528], ["Y", 0.6495, 0.5575, 0.8837], ["Y", 0.1566, 0.2471, 0.7047], ["O", 0.1761, 0.3887, 0.3979], ["O", 0.5364, 0.953, 0.2817], ["Y", 0.6127, 0.6396, 0.4038], ["O", 0.9682, 0.4535, 0.4245], ["Y", 0.8156, 0.6092, 0.7304], ["O", 0.9764, 0.5654, 0.5782], ["O", 0.8082, 0.7211, 0.4591], ["Y", 0.8703, 0.4101, 0.6492], ["Y", 0.9272, 0.6345, 0.4169], ["O", 0.5335, 0.261, 0.3092], ["Y", 0.3275, 0.223, 0.3144], ["O", 0.6006, 0.932, 0.7592], ["Y", 0.8995, 0.9491, 0.4532], ["Y", 0.6705, 0.5233, 0.282], ["O", 0.1768, 0.5224, 0.5166], ["Y", 0.7235, 0.1679, 0.7518], ["Y", 0.0012, 0.187, 0.2602], ["Y", 0.3273, 0.8363, 0.3182], ["Y", 0.9385, 0.2571, 0.3897], ["O", 0.3337, 0.1789, 0.4004], ["O", 0.4494, 0.883, 0.5185], ["O", 0.6445, 0.1829, 0.6712], ["Y", 0.2183, 0.739, 0.556], ["O", 0.7771, 0.4849, 0.4974], ["Y", 0.5387, 0.5687, 0.6556], ["O", 0.4667, 0.4589, 0.3348], ["O", 0.6235, 0.7235, 0.8395], ["O", 0.1059, 0.8679, 0.5836], ["Y", 0.9201, 0.4069, 0.5131], ["O", 0.2764, 0.9876, 0.848], ["Y", 0.7821, 0.8809, 0.7724], ["O", 0.9216, 0.1139, 0.7538], ["O", 0.8846, 0.1492, 0.4764], ["O", 0.4244, 0.4112, 0.8728], ["O", 0.8398, 0.8944, 0.5422], ["Y", 0.9704, 0.876, 0.3148], ["O", 0.6929, 0.5035, 0.8047], ["O", 0.2146, 0.982, 0.2841], ["Y", 0.3496, 0.5323, 0.2894], ["O", 0.6421, 0.6068, 0.571], ["O", 0.4154, 0.6556, 0.6048], ["O", 0.3637, 0.6968, 0.8421], ["O", 0.447, 0.2005, 0.5954], ["Y", 0.6674, 0.859, 0.2685], ["O", 0.6324, 0.3215, 0.8859], ["O", 0.219, 0.6417, 0.2477], ["O", 0.875, 0.6466, 0.8935], ["O", 0.3901, 0.6141, 0.7201], ["O", 0.035, 0.8804, 0.399], ["O", 0.0633, 0.6353, 0.8178], ["Y", 0.1333, 0.5658, 0.7405], ["O", 0.7401, 0.7789, 0.3347], ["Y", 0.2017, 0.5958, 0.4213], ["O", 0.0065, 0.6406, 0.6872], ["O", 0.0824, 0.4163, 0.6668], ["O", 0.0724, 0.1909, 0.6127], ["Y", 0.471, 0.2406, 0.689], ["O", 0.1334, 0.0779, 0.4898], ["Y", 0.6858, 0.1987, 0.2875], ["O", 0.5484, 0.6452, 0.2425], ["Y", 0.0025, 0.2083, 0.8327], ["O", 0.359, 0.3013, 0.7626], ["O", 0.3225, 0.337, 0.5403], ["O", 0.5509, 0.1779, 0.4867], ["Y", 0.2676, 0.3003, 0.4534], ["O", 0.6631, 0.455, 0.6685], ["O", 0.6399, 0.8377, 0.45], ["Y", 0.0469, 0.819, 0.8439], ["O", 0.908, 0.9498, 0.2353], ["Y", 0.5514, 0.0785, 0.5809], ["Y", 0.8565, 0.4531, 0.8383], ["O", 0.3795, 0.9331, 0.3975], ["Y", 0.8696, 0.0925, 0.5736], ["O", 0.1582, 0.39, 0.7876], ["O", 0.5153, 0.14, 0.7762], ["O", 0.7019, 0.7275, 0.7078], ["O", 0.7014, 0.1822, 0.3801], ["Y", 0.984, 0.5438, 0.2761], ["Y", 0.2144, 0.117, 0.5825], ["O", 0.1034, 0.6681, 0.3503], ["Y", 0.1621, 0.8648, 0.6751], ["O", 0.3528, 0.8934, 0.6268], ["Y", 0.2276, 0.9657, 0.4446], ["O", 0.9008, 0.6855, 0.2685], ["Y", 0.5724, 0.0003, 0.4417], ["O", 0.7673, 0.4054, 0.2456], ["Y", 0.8724, 0.6995, 0.5475], ["Y", 0.5825, 0.3042, 0.4053], ["Y", 0.3887, 0.5102, 0.7975], ["O", 0.6518, 0.9447, 0.6071], ["Y", 0.2294, 0.4362, 0.5932], ["O", 0.9403, 0.3251, 0.3004], ["H", 0.2113, 0.9751, 0.244], ["H", 0.914, 0.8888, 0.208], ["H", 0.2493, 0.6691, 0.2098], ["H", 0.7286, 0.0708, 0.1925], ["H", 0.6487, 0.2571, 0.9075], ["H", 0.2804, 0.6591, 0.8651], ["H", 0.8826, 0.9446, 0.8922], ["H", 0.5537, 0.7473, 0.8524]]}, "definitions": "The barrier for holes is the channel's valence edge less the insulator's, and that for electrons is the insulator's conduction edge less the channel's. By our own rule, the glass's valence edge passes over one filled level for every 20 anions, which in oxides usually puts it 0.2 to 0.7 eV under the highest, and with nitrogen can put it further. Its conduction edge passes over up to as many empty levels that are spread over fewer than ten atoms.", "notes_on_the_results": {"caveats": ["Half or more of this design's stacks partly crystallised, so its mean barriers aren't those of a wholly amorphous insulator."], "why_null": "The main method's barriers for holes are left null, as their mean misses the measurements on this pair by over 1 eV. So are any other method's that miss by as much, and any estimate that is made from them. Those for electrons share the same line-up and weren't compared, so they're doubtful too."}, "run_times": ["r²SCAN and HSE06 on the channel in our DFT code, 2 runs (3 to 12 atoms): 22 to 28 s each on 16 vCPUs (AMD EPYC, Intel Xeon).", "melt, quench and vibrations of the glass with PET-MAD, 6 runs (100 atoms): 794 to 1,457 s each on 4 vCPUs (AMD EPYC, Intel Xeon).", "r²SCAN relaxation of the glass in our DFT code, 6 runs (100 atoms): 71 to 793 s each on 16 vCPUs (AMD EPYC, Intel Xeon).", "levels of the glass in our DFT code, once with HSE06 and twice with dielectric-dependent PBE0, 6 runs (100 atoms): 268 to 374 s each on 16 vCPUs (AMD EPYC, Intel Xeon).", "melt and quench of the film with PET-MAD, 16 runs (122 atoms): 1,244 to 1,571 s each on 4 vCPUs (AMD EPYC).", "relaxation of the sheet on the film with PET-MAD and D3, 16 runs (158 atoms): 348 to 735 s each on 4 vCPUs (AMD EPYC).", "r²SCAN+rVV10 relaxation of the stack in our DFT code, 16 runs (158 atoms): 58 to 243 s each on 16 vCPUs (AMD EPYC, Intel Xeon)."]}